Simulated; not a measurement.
{"formula": "CoMnSe2", "space_group": "P-4m2", "property": "relaxed structure and formation energy", "method": {"name": "r²SCAN+rVV10", "program": "dft", "known_error": "On layered crystals in our tests, it missed measured formation enthalpies by 0.08 eV per atom and volumes by 1.9% on average. Its competing phases and elements may have used one too. Put on one zero, their energies agreed within 0.13 meV per atom in nine of ten, but about one magnetic run in fifty ended in another state."}, "notes": ["A learned potential took the relaxation's first steps, and DFT finished it. No distortion of lower symmetry was looked for, except any that an order of spins or orbitals brings, so the crystal may be unstable against one.", "The hull is built from a list of measured and predicted phases of these elements, in the same method. Most of those were relaxed by a learned potential and then loosely by DFT, which in a few left the potential's cell as it was.", "In our tests the cohesive energies of 22 transition metals missed by 0.4 eV per atom on average, and a compound carries its elements' errors in proportion.", "The states at the Fermi level are averaged over about 0.1 eV.", "Without a U, r²SCAN+rVV10 can turn an insulating sulfide or selenide with moments into a metal, as r²SCAN did GaV₄S₈ in our tests, though most such metals had no gap in HSE06 either.", "r²SCAN+rVV10 can give a metal moments that are too large, or that the real one lacks, and can choose the wrong order.", "r²SCAN puts the magnetic metals Cr, Fe and Co too low in energy beside many of their compounds, so this crystal's energy above the hull may be too high."], "caution": "Some of these results are doubtful; see the notes after them.", "structure": {"cell": {"a": 4.071, "c": 5.292}, "sites": [["Co", "1a", 0, 0, 0], ["Mn", "1b", 0.5, 0.5, 0], ["Se", "2g", 0, 0.5, 0.2631]], "relaxed_in": "r²SCAN+rVV10", "before_relaxation": {"source": "a calculated one from the Alexandria database", "space_group": "P-4m2", "cell": {"a": 3.759, "c": 6.094}, "sites": [["Co", "1a", 0, 0, 0], ["Mn", "1b", 0.5, 0.5, 0], ["Se", "2g", 0, 0.5, 0.2368]]}}, "values": {"formation_energy_eV_per_atom": -0.505, "energy_above_hull_meV_per_atom": 111, "cohesive_energy_eV_per_atom": 3.97, "band_gap_eV": 0.0, "states_at_fermi_level_per_eV_per_atom": 0.21, "unenhanced_sommerfeld_coefficient_mJ_per_K2_per_mol_of_atoms": 0.49, "density_g_per_cm3": 5.15, "volume_Å3_per_atom": 21.93, "magnetic_order": "ferrimagnetic", "kind_of_order_is_decided_in_this_method": true, "net_moment_μB_per_formula_unit": 2.0, "dimensions_of_bonding": 2, "is_polar": false, "nearest_neighbours_Å": {"Co–Se": 2.47, "Mn–Se": 2.47}, "neighbours": {"Co": "4 Se at 2.47 Å and 4 Mn at 2.88 Å [CoSe₄ tetrahedron]", "Mn": "4 Se at 2.47 Å and 4 Co at 2.88 Å [MnSe₄ tetrahedron]", "Se": "2 Co at 2.47 Å and 2 Mn at 2.47 Å"}, "lowest_mixture_of_other_formulas": [{"formula": "MnSe", "space_group": "P6_3/mmc", "share_of_atoms": 0.5, "formation_energy_eV_per_atom": -0.93, "structure_is_from": "the Materials Project"}, {"formula": "Co3Se4", "space_group": "Fd-3m", "share_of_atoms": 0.438, "formation_energy_eV_per_atom": -0.346, "structure_is_from": "the Materials Project"}, {"formula": "Co", "share_of_atoms": 0.062}], "energy_above_that_mixture_meV_per_atom": 111}, "notes_on_the_results": {"notes": ["The crystal's relaxation moved far from the starting structure.", "Through its 4 Se, Co shares edges with 4 Mn, and corners with 4 Co (Co–Se–Co 111°). Through its 4 Se, Mn shares edges with 4 Co, and corners with 4 Mn (Mn–Se–Mn 111°).", "The strongest bonds, judged by their lengths, form layers, and the shortest contact between those is Se–Se at 3.82 Å.", "The formation energy is relative to ferromagnetic fcc Co (lower in r²SCAN+rVV10 than its usual form), antiferromagnetic δ-Mn (lower in r²SCAN+rVV10 than its usual form) and trigonal Se.", "Another structure of this formula, one from the Materials Project in space group P-3m1, lies 41 meV per atom below the crystal. That structure has a formation energy of −0.546 eV per atom and 18.1 Å³ per atom, and is listed with 4 atoms in its primitive cell. On its own mesh of k-points, that structure's gap is 0.2 eV in r²SCAN+rVV10 (a full calculation may find another magnetic order, and a gap that differs by about 1 eV).", "It has no gap, as the valence and conduction bands overlap, by at least 0.26 eV."]}, "run_times": {"relaxation_and_ground_state": ["The learned potential PET-OMat, first guess at the structure, which DFT may not use (4 atoms): 14 s on 4 vCPUs (Intel Xeon).", "r²SCAN+rVV10 single point, 16 runs (spin-polarised): from 10 s (4 atoms, 384 k-points, light settings) to 29 s (8 atoms, 200 k-points, light settings) on 4 vCPUs (AMD EPYC), summing to 5.1 min.", "r²SCAN+rVV10 single point, 5 runs (spin-polarised, light settings): from 10 s (8 atoms, 180 k-points) to 17 s (16 atoms, 108 k-points) on 16 vCPUs (AMD EPYC), summing to 62 s.", "r²SCAN+rVV10 relaxation (4 atoms, 500 k-points, spin-polarised, 10 steps): 1.8 min on 16 vCPUs (AMD EPYC).", "r²SCAN+rVV10 relaxation, 7 runs (spin-polarised): from 15 s (4 atoms, 490 k-points, 7 steps) to 2.5 min (8 atoms, 1,440 k-points, 6 steps) on 16 vCPUs (AMD EPYC), summing to 7.2 min.", "r²SCAN+rVV10 single point (8 atoms, 196 k-points, spin-polarised, light settings): 26 s on 4 vCPUs (AMD EPYC).", "r²SCAN+rVV10 single point with band energies, 5 runs (4 atoms, 2,880 k-points, spin-polarised): from 13 s (bands at 14 k-points) to 39 s (bands at 224 k-points) on 16 vCPUs (AMD EPYC), summing to 1.9 min.", "Together these used 3.5 vCPU-hours."]}}